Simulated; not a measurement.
{"formula": "Pb3S2Cl2", "space_group": "C2/m", "property": "effective masses", "method": {"name": "r²SCAN+rVV10 without spin–orbit coupling or phonons, as the bare bands' conductivity masses, averaged over each edge's carriers at 300 K", "program": "The DFT code and BoltzTraP2 26.3.1", "known_error": "Without spin–orbit coupling, masses in compounds of Tl, Pb, Bi, Po or At can be far off, and in our tests on two lead chalcogenides were about four times the measured ones or more."}, "notes": ["A carrier's mass is the harmonic mean over directions.", "The distance to the next band is the least at one k-point, among the states within 0.1 eV of the edge.", "Spin–orbit coupling on its heavy atoms can change the masses markedly.", "Coordinates of k are in the reciprocal axes of the conventional cell.", "The remaining notes are on the crystal's structure and ground state.", "Without spin–orbit coupling, the gap in r²SCAN+rVV10 of a compound of Pb, Bi or Po can be far wider than the real one, as it is in PbTe and Bi₂Te₃.", "With spin–orbit coupling a gap in r²SCAN+rVV10 is usually too narrow, so it needn't be nearer the real one than the gap without."], "structure": {"cell": {"a": 13.223, "b": 4.172, "c": 8.412, "beta": 107.97}, "sites": [["Pb", "2a", 0, 0, 0], ["Pb", "4i", 0.2209, 0, 0.6888], ["S", "4i", 0.1486, 0, 0.3351], ["Cl", "4i", 0.3695, 0, 0.0739]], "relaxed_in": "r²SCAN+rVV10", "starting_structure": "a calculated one from the Alexandria database"}, "values": {"electron_mass_mₑ": 0.55, "electron_masses_by_direction_mₑ": {"along b": 0.31, "at 9° from c": 0.54, "at 9° from the normal to the bc plane": 2.3}, "electron_mass_within_layers_mₑ": 0.48, "electron_density_of_states_mass_mₑ": 0.83, "effective_density_of_conduction_states_at_300_K_per_cm3": 1.9e+19, "conduction_bottom_at": "zone-boundary point k = (1, 0, 0)", "distance_to_the_next_conduction_band_eV": 0.34, "hole_mass_mₑ": 0.58, "hole_masses_by_direction_mₑ": {"at 14° from the normal to the ab plane": 0.29, "along b": 1.2, "at 14° from a": 1.2}, "hole_mass_within_layers_mₑ": 0.47, "hole_density_of_states_mass_mₑ": 0.69, "effective_density_of_valence_states_at_300_K_per_cm3": 1.4e+19, "valence_top_at": "zone-boundary point k = (1, 0, 0)", "distance_to_the_next_valence_band_eV": 0.42}, "ground_state": {"method": "r²SCAN+rVV10", "program": "dft", "energy_above_hull_meV_per_atom": 86, "magnetic_order": "none"}, "run_times": {"this_property": ["r²SCAN+rVV10 single point with band energies (7 atoms, 60 k-points, bands at 69 k-points): 18 s on 4 vCPUs (Intel Xeon).", "r²SCAN+rVV10 single point with band energies, 4 runs (7 atoms, 60 k-points): from 6 s (bands at 256 k-points) to 11 s (bands at 320 k-points) on 16 vCPUs, summing to 33 s.", "BoltzTraP2, band interpolation and Boltzmann transport (7 atoms, 4 bands, 583 irreducible k-points): 5 s on 4 vCPUs (AMD EPYC).", "Together these used 10 vCPU-minutes."]}}